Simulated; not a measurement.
{"formula": "Ti2C", "space_group": "P-3m1", "property": "relaxed structure and formation energy", "method": {"name": "r²SCAN", "program": "dft", "known_error": "On alloys and other crystals with few anions or none in our tests, it missed measured formation enthalpies by 0.05 eV per atom and volumes by 1.5% on average. Its competing phases and elements may have used any of our builds. Put on one zero, their energies agreed within 0.13 meV per atom in nine of ten, but about one magnetic run in fifty ended in another state."}, "notes": ["A learned potential took the relaxation's first steps, and DFT finished it. No distortion of lower symmetry was looked for, except any that an order of spins or orbitals brings, so the crystal may be unstable against one.", "The hull is built from a list of measured and predicted phases of these elements, in the same method. Most of those were relaxed by a learned potential and then loosely by DFT, which in a few left the potential's cell as it was.", "In our tests the cohesive energies of 22 transition metals missed by 0.4 eV per atom on average, and a compound carries its elements' errors in proportion.", "The states at the Fermi level are averaged over about 0.1 eV.", "The formation energy is relative to ω-Ti (lower in r²SCAN than its usual form) and graphite."], "structure": {"cell": {"a": 3.059, "c": 4.915}, "sites": [["Ti", "2d", "1/3", "2/3", 0.2359], ["C", "1a", 0, 0, 0]], "relaxed_in": "r²SCAN", "before_relaxation": {"source": "a calculated one from the Alexandria database", "space_group": "P-3m1", "cell": {"a": 3.066, "c": 4.925}, "sites": [["Ti", "2d", "1/3", "2/3", 0.2361], ["C", "1a", 0, 0, 0]]}}, "values": {"formation_energy_eV_per_atom": -0.7, "energy_above_hull_meV_per_atom": 53, "cohesive_energy_eV_per_atom": 6.36, "band_gap_eV": 0.0, "states_at_fermi_level_per_eV_per_atom": 0.58, "unenhanced_sommerfeld_coefficient_mJ_per_K2_per_mol_of_atoms": 1.37, "density_g_per_cm3": 4.49, "volume_Å3_per_atom": 13.28, "magnetic_order": "none", "dimensions_of_bonding": 3, "is_polar": false, "nearest_neighbours_Å": {"Ti–C": 2.11}, "neighbours": {"Ti": "3 C at 2.11 Å and 12 Ti (3 at 2.91, 6 at 3.06 and 3 at 3.14 Å)", "C": "6 Ti at 2.11 Å [CTi₆ octahedron]"}, "lowest_mixture_of_other_formulas": [{"formula": "Ti3C2", "space_group": "Fddd", "share_of_atoms": 0.833, "formation_energy_eV_per_atom": -0.903, "structure_is_from": "Alexandria"}, {"formula": "Ti", "share_of_atoms": 0.167}], "energy_above_that_mixture_meV_per_atom": 53}, "notes_on_the_results": {"notes": ["Through its 3 C, Ti shares edges with 3 Ti, and corners with 9 Ti (Ti–C–Ti 93 to 180°).", "Another structure of this formula, one from the Materials Project in space group Fd-3m, lies 47 meV per atom below the crystal. That structure has a formation energy of −0.747 eV per atom and 13.3 Å³ per atom, and is listed with 12 atoms in its primitive cell. On its own mesh of k-points, that structure's gap is zero in r²SCAN. The Materials Project or the COD lists a sample in that space group.", "No lower state came from starting with parallel or opposed spins."]}, "run_times": {"relaxation_and_ground_state": ["The learned potential PET-MAD, first guess at the structure, which DFT may not use (3 atoms): 14 s on 4 vCPUs (Intel Xeon).", "r²SCAN single point, 12 runs: from 5 s (3 atoms, 972 k-points, light settings) to 14 s (6 atoms, 576 k-points, spin-polarised, light settings) on 4 vCPUs (AMD EPYC), summing to 97 s.", "r²SCAN relaxation (3 atoms, 1,125 k-points, 6 steps): 10 s on 4 vCPUs (AMD EPYC).", "r²SCAN relaxation (3 atoms, 6,561 k-points, 4 steps): 11 s on 16 vCPUs (AMD EPYC).", "r²SCAN single point with band energies (3 atoms, 1,352 k-points, bands at 622 k-points): 9 s on 4 vCPUs (AMD EPYC).", "Together these used 12 vCPU-minutes."]}}